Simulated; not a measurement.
{"property": "capture of carriers at a defect's level", "host": "α-quartz SiO₂", "formula": "SiO2", "space_group": "P3_221", "defect": "C on a site of Si next to Zr on a site of Si", "symbol": "C_Si–Zr_Si", "level": "(-1/-2)", "method": "Every value is calculated by DFT, and not measured, in our plane-wave PAW DFT code. Each is under its method's name: the screened hybrid HSE06; DD-r²SCAN, which is r²SCAN with a share of 1/ε∞ = 0.417 of unscreened exact exchange; the middle-range hybrid HISS; or plain r²SCAN, whose gap is too narrow. The cell has 144 sites, on r²SCAN's lattice, with one mean-value k-point and smooth cutoffs centred on 510 eV (HSE06 and HISS) and 540 eV (DD-r²SCAN and r²SCAN). Each charge's start came from a search of many sites, shapes and spins in r²SCAN and HSE06, on an earlier build. HSE06 relaxed those starts. To find two states that a downhill path joins, one charge's structure is then given the other charge and relaxed. Each method relaxed both states at those spins, and followed each along the line through the minima, with closed shells kept unpolarised. Lower electronic states were searched for at both minima's structures, and not at the other points. The points take a looser SCF tolerance than the default, which moved a test's energy by under 0.2 meV. Where the carrier leaves its orbital on the defect, the difference of the two curves is extended as a straight line. Levels have Kumagai and Oba's correction (Phys. Rev. B 89, 195205), and count from that method's own band edges. The ions beyond the cell are added, as a second vibration that a point charge displaces, to the relaxation energies, Huang–Rhys factors, light, barriers and cross-sections. Cross-sections follow Alkauskas, Yan and Van de Walle (Phys. Rev. B 90, 075202), on each method's anharmonic curves. All take HSE06's electron–phonon coupling with the bands within 26 meV of the edge, uncorrected for the cell's charge, and a point charge's Sommerfeld factor at HSE06's harmonic mean mass. That analysis is by our own code. There is no spin–orbit coupling, dispersion term, vibrational entropy or narrowing of the gap by vibrations.", "lab_check": {"result": "This kind missed most of the marks that were set before it was compared with measurements. Only its levels passed. The figures are HSE06's, mostly for Si, Ge and GaN, and no gate oxide or silicon nitride was checked.", "levels": "Passed in HSE06 and DD-r²SCAN, and missed in the other two. 55 of 57 were found, and missed by 0.13 eV on average (10% of the gap), and by up to 0.67. DD-r²SCAN's missed by 0.13, HISS's by 0.18 and r²SCAN's by 0.28. Differences within a host missed by 0.14 eV, which is 90% of their mean size, though those over 0.2 eV had the right sign in 93% of pairs. The only three in oxides (Ga₂O₃ and ZnO) were all about 0.4 eV too shallow (34 to 71% of their depth). HSE06's gaps of GaN and AlN are 8% too narrow, and the other hybrids' 5 to 16% too wide. Oxides' gaps may be further off.", "relaxation_energies": "Missed. 20 were too large by 0.17 eV on average (53% of the measured mean), as an offset and not a factor, and the other hybrids' were larger still. In GaN about 0.07 eV of that comes from how the measured ones are defined. Changes within a host were good to 28%, and those over 0.1 eV had the right sign in 96% of pairs. Ten phonon energies were 37% too low, largely as they leave out the ions beyond the cell.", "light": "Missed. All 16 energies were too low, by 0.45 eV on average (17%; DD-r²SCAN's missed by 12% and HISS's by 11%) and by up to 1.3 in ZnO, though changes over 0.2 eV within a host all had the right sign. Ten widths in GaN were within 11% on average, but their order was unreliable.", "cross_sections": "Missed badly. 30 of 44 got a value. The 16 that release under three times their relaxation energy were off by a median factor of 10, and by up to 10⁵. The other 14 were off by a median factor of about 6,000, and by up to 10¹⁰ or more, nearly all too low, as were all 7 at attractive centres.", "barriers": "Missed. The cross-sections' own had a value for only 11, which missed by 0.02 eV on average, or as much as their size. Of the 16 classical barriers on the curves, 8 were under 0.1 eV, and the rest were 0.12 to 2.3 eV. So a high barrier or a small cross-section here doesn't show that the real capture is slow."}, "known_error": "A random sample, of 69 levels of 25 defects, was repeated in HSE06 in a cell about twice as large, at one k-point. In gaps over 2 eV the levels moved by 0.3% of the gap on average, the relaxation energies by 1.5% of their mean and the barriers by 5% of theirs. In narrower gaps those were 1.3%, 7% and 27%, the last mostly in a few cases. Cross-sections typically moved under twofold, but at worst by over 10⁵ (in Ge). By the later, fuller set of those repeats, about one in nine distances between the minima, and one in seven Huang–Rhys factors, moved by 10% or more. Searching 26 crossings in all coordinates changed their barriers by about 20% of their mean, and lowered 5 by over 0.1 eV. In a small cell, VASP's HSE06 repeated 172 sums of the two relaxation energies to 0.3% of their mean in the wider gaps, and to 0.5% in the narrower. In one more it ended in another electronic state, and was 55% higher. A barrier that rests on an extended curve is rough. Searching 61 defects again, with three times the random moves, found a lower state at 7 of their 183 stable charges (4%).", "definitions": "Q is the mass-weighted distance along the straight line from the higher charge's minimum (x = 0) to the lower's (x = 1). A charge's relaxation energy is its energy at the other's structure above its own minimum. Its phonon energy is from the cell's curvature along Q about that minimum, and its Huang–Rhys factor counts the phonons in its relaxation. A barrier on the curves is the least classical energy at which the two states meet, with the carrier at its band's edge. Tunnelling or a crossing off the line can make a real activation energy far lower, and a repulsive centre's field adds to it. Marcus's is (released − λ)²/4λ, for the mean relaxation energy λ, where the two are within twofold. A capture is inverted if it releases more than the final charge's relaxation energy. Light's energies are vertical ones, between the level and that band's edge. They're given where they lie in the gap and both charges keep the carrier on the defect, and don't show that it glows. A width is at half height, for a Gaussian. It takes one vibration along the line for all those in the cell, and so is narrower than they would give wherever soft and stiff ones both take part. A cross-section is for direct capture by many phonons alone, into one final structure, and is the coefficient over √(3kT/m), with the density-of-states mass. It leaves out capture through excited or hydrogen-like states, other vibrations, Auger capture and light, so a real one can be far larger. The carrier is taken to be in its band, though many oxides trap holes by themselves. A host's atom between the sites, with an empty site beside it, has sometimes just swung aside by about 1 Å, with its bonds whole. A small v is a vacancy.", "notes_with_values_in_HSE06_unless_they_name_another_method": ["Some of these results are doubtful; see the notes after them."], "band_gap_eV": {"HSE06": 7.82, "DD-r²SCAN": 10.58, "HISS": 8.97, "r²SCAN": 6.61}, "level_above_valence_band_eV": {"HSE06": 6.63, "DD-r²SCAN": 8.54, "HISS": 7.38, "r²SCAN": 5.62}, "distance_between_the_minima_u½Å": {"HSE06": 10.53, "DD-r²SCAN": 12.58, "HISS": 10.98, "r²SCAN": 10.35}, "longest_move_of_an_atom_Å": {"HSE06": 1.01, "DD-r²SCAN": 1.11, "HISS": 1.03, "r²SCAN": 0.98}, "part_of_each_relaxation_energy_from_ions_beyond_the_cell_eV": 0.33, "states": [{"charge": -1, "net_spin_μB": 1, "structure_in_HSE06": "One O lies between the sites, with 1 C at 1.31 Å, 1 Zr at 2.10 Å, 6 O at 2.29 to 2.83 Å and 1 Si at 2.96 Å. One C lies 0.81 Å from a 4-fold site of Si, with 3 O at 1.31 to 1.37 Å and 1 Zr at 2.49 Å. One Zr lies about midway between a 4-fold site of Si and a 2-fold site of O, both empty, with 5 O at 1.94 to 2.15 Å and 1 C at 2.49 Å.", "relaxation_energy_eV": {"HSE06": 3.33, "DD-r²SCAN": 3.74, "HISS": 3.59, "r²SCAN": 2.96}, "phonon_energy_meV": {"HSE06": 37, "DD-r²SCAN": 39, "HISS": 38, "r²SCAN": 36}, "Huang_Rhys_factor": {"HSE06": 84.0, "DD-r²SCAN": 90.0, "HISS": 89.0, "r²SCAN": 76.0}}, {"charge": -2, "net_spin_μB": 0, "structure_in_HSE06": "One O lies between the sites, with 1 C at 1.25 Å, 5 O at 2.22 to 2.81 Å, 1 Zr at 2.24 Å and 2 Si at 2.41 to 2.82 Å. One C lies between the sites, with 2 O at 1.25 to 1.31 Å and 1 Zr at 2.16 Å. One Zr lies 0.79 Å from a 2-fold site of O, with 6 O at 2.00 to 2.36 Å and 1 C at 2.16 Å. A 4-fold site of Si is empty, 2.72 Å from the O, 2.98 Å from the C and 1.22 Å from the Zr. A 4-fold site of Si is empty, 2.21 Å from the O, 1.26 Å from the C and 1.91 Å from the Zr. The two empty sites are 3.06 Å apart.", "relaxation_energy_eV": {"HSE06": 1.92, "DD-r²SCAN": 3.35, "HISS": 2.34, "r²SCAN": 1.94}, "phonon_energy_meV": {"HSE06": 21, "DD-r²SCAN": 24, "HISS": 22, "r²SCAN": 21}, "Huang_Rhys_factor": {"HSE06": 77.0, "DD-r²SCAN": 130.0, "HISS": 94.0, "r²SCAN": 79.0}}], "electron_capture": {"reaction": "C_Si–Zr_Si(-1) + e⁻ → C_Si–Zr_Si(-2)", "centre": "repulsive", "energy_released_eV": {"HSE06": 1.2, "DD-r²SCAN": 2.04, "HISS": 1.59, "r²SCAN": 0.99}, "Marcus's_barrier_eV": {"HSE06": 0.19, "DD-r²SCAN": 0.16, "HISS": 0.16, "r²SCAN": 0.22}, "absorbed_light_that_frees_the_carrier_eV": {"HSE06": 4.53, "DD-r²SCAN": 5.78, "HISS": 5.19, "r²SCAN": 3.95}, "doubts_on_the_cross_section": "With the coupling at C_Si–Zr_Si(-1) instead, HSE06 gives 3.8e-22 cm². A point charge overstates the repulsion of so heavy or weakly screened a carrier.", "direct_multiphonon_cross_section_at_300_K_cm²": {"HSE06": 1.4e-20, "HISS": 1.9e-20, "r²SCAN": 3.3e-23}, "its_range_among_the_hybrids_in_decades": 0.1, "in_HSE06": {"coupling_eV_per_u½Å": 0.035, "coupling_taken_at": "C_Si–Zr_Si(-2)", "Sommerfeld_factor_at_300_K": 3.5e-05, "coefficient_at_300_K_cm³_per_s": 2.3e-13, "cross_section_cm²": {"150 K": 1.4e-23, "450 K": 3e-19}, "its_activation_energy_near_300_K_eV": 0.22}}, "hole_capture": {"reaction": "C_Si–Zr_Si(-2) + h⁺ → C_Si–Zr_Si(-1)", "centre": "attractive", "energy_released_eV": {"HSE06": 6.63, "DD-r²SCAN": 8.54, "HISS": 7.38, "r²SCAN": 5.62}, "barrier_on_the_curves_eV": {"HSE06": "not found, as the level stops moving", "DD-r²SCAN": "not found, as the level stops moving", "HISS": "not found, as the level stops moving", "r²SCAN": "not found, as the level stops moving"}, "Marcus's_barrier_eV": {"HSE06": 1.53, "DD-r²SCAN": 1.76, "HISS": 1.64, "r²SCAN": 1.03}, "emitted_light_eV": {"HSE06": 3.3, "DD-r²SCAN": 4.8, "HISS": 3.78, "r²SCAN": 2.66}, "its_width_at_0_K_eV": {"HSE06": 0.51, "DD-r²SCAN": 0.53, "HISS": 0.51, "r²SCAN": 0.51}, "no_cross_section": "No usable electron–phonon coupling was obtained."}, "agreement_between_methods": {"the_level_lies": {"in the gap's upper half": "HSE06, DD-r²SCAN, HISS and r²SCAN"}, "the_electron's_capture_is": {"not inverted": "HSE06, DD-r²SCAN, HISS and r²SCAN"}, "the_hole's_capture_is": {"inverted": "HSE06, DD-r²SCAN, HISS and r²SCAN"}, "range_of_λ_among_the_hybrids_as_percent_of_its_mean": 30}, "atoms_in_HSE06": {"orbital_that_takes_the_carrier": "By Löwdin's projections at x = 0.44 and one k-point, which can make like atoms differ, it has 39% on C1 (mostly p), 18% on Zr1 (mostly d), 13% on O1 (mostly p), 8% on O3 (mostly p), 6% on O7 (mostly p) and 6% on O2 (mostly p), and 0% on the half of the atoms that is furthest from the defect.", "bonds_and_near_distances_that_change_most_Å_from_-1_to_-2": ["O3–C1 1.370 → 2.511", "O3–Zr1 3.261 → 2.358", "C1–Zr1 2.488 → 2.165", "O1–Zr1 2.102 → 2.241", "O6–Zr1 2.091 → 2.226", "O5–Zr1 1.959 → 2.035"], "columns": "atom | place at x = 0, in Å from the defect's middle | move to x = 1, in Å | moments at x = 0 and 1, in μB | Bader charges likewise", "nearest_atoms": ["O1 | -0.78 -0.05 -0.26 | 0.05 0.41 -0.73 | 0.17 0.00 | -1.25 -1.29", "C1 | -0.41 0.85 0.61 | 0.34 0.30 -0.89 | 0.42 0.00 | 1.78 1.28", "Zr1 | 1.18 -0.80 -0.35 | -0.23 0.08 0.37 | 0.12 0.00 | 2.72 2.74", "O2 | -0.51 2.17 0.27 | 0.01 0.22 -0.36 | 0.08 0.00 | -1.44 -1.45", "O3 | -0.67 0.62 1.93 | 0.13 -0.83 -0.17 | 0.06 0.00 | -1.44 -1.58", "O4 | 2.15 -2.16 0.63 | 0.00 0.07 0.22 | 0.00 0.00 | -1.52 -1.55", "O5 | 2.30 -0.48 -1.93 | -0.09 0.07 0.37 | 0.00 0.00 | -1.51 -1.53", "O6 | 0.31 -2.33 -1.48 | 0.02 -0.04 0.13 | 0.01 0.00 | -1.56 -1.59", "O7 | 2.14 0.49 1.07 | 0.03 0.07 0.13 | 0.06 0.00 | -1.56 -1.56"]}, "curves_in_HSE06": {"columns": "x | Q in u½Å | the cell's energy in eV above its own minimum, of C_Si–Zr_Si(-1) | of C_Si–Zr_Si(-2). Brackets mark a point that the curve leaves out, as one charge's electrons are changing their state there or before it, and a dash one that wasn't obtained.", "points": ["-0.32 | -3.34 | 2.602 | (5.154)", "-0.24 | -2.54 | 1.417 | 3.830", "-0.17 | -1.75 | 0.623 | 2.836", "-0.10 | -1.07 | 0.216 | 2.210", "0.00 | 0.00 | 0.000 | 1.585", "0.11 | 1.17 | 0.186 | 1.269", "0.22 | 2.34 | 0.607 | 1.146", "0.33 | 3.51 | 1.100 | 1.059", "0.44 | 4.68 | 1.562 | 0.920", "0.56 | 5.85 | 1.946 | 0.717", "0.67 | 7.02 | 2.249 | 0.475", "0.78 | 8.19 | 2.498 | 0.242", "0.89 | 9.36 | 2.736 | 0.068", "1.00 | 10.53 | 2.998 | 0.000", "1.16 | 12.26 | 3.497 | 0.184", "1.29 | 13.60 | 4.052 | 0.628", "1.42 | 14.97 | 4.872 | 1.423", "1.55 | 16.36 | 6.024 | 2.619"]}, "host_crystal": {"primitive_cell_Å": ["4.9192 0.0000 0.0000", "-2.4596 4.2602 0.0000", "0.0000 0.0000 5.4160"], "supercell_matrix": [[-2, 1, 0], [-2, -3, 0], [2, 1, 2]], "nearest_image_Å": 13, "means_over_directions_in_r²SCAN": {"optical_permittivity": 2.4, "static_permittivity": 4.5, "mean_longitudinal_optical_phonon_meV": 124}, "masses_of_one_band_and_valley_in_HSE06": {"electron": {"density_of_states": 0.49, "harmonic_mean": 0.49}, "hole": {"density_of_states": 4.2, "harmonic_mean": 3.0}}}, "notes_on_the_results": {"notes_with_values_in_HSE06_unless_they_name_another_method": ["This C_Si–Zr_Si(-1) lies 0.13 eV above the lowest that was found at that charge, and so is metastable. The level between the two charges' lowest states is at 6.75 eV from the valence band's edge.", "The search for starts, in HSE06 or r²SCAN, met a state well under its own lowest C_Si–Zr_Si(-1), at this charge or another, in which the host had rearranged further or another defect had formed. That state wasn't taken as a start.", "In C_Si–Zr_Si(-2), C has left its site.", "The search for starts, in HSE06 or r²SCAN, met a state well under its own lowest C_Si–Zr_Si(-2), at this charge or another, in which the host had rearranged further or another defect had formed. That state wasn't taken as a start.", "At the other charge's structure C_Si–Zr_Si(-2) has a lower electronic state than the one whose values are given: by 0.32 eV in DD-r²SCAN (net spin 0 μB).", "In HSE06, DD-r²SCAN, HISS and r²SCAN the level stops moving along the line before it reaches the valence band. An excited state, which an extended curve may follow, or other motions could still take it there, so this doesn't show that holes are captured slowly.", "In HSE06, DD-r²SCAN, HISS and r²SCAN an atom moves by over 0.6 Å, so one straight vibration describes the change only roughly.", "In DD-r²SCAN an atom ended over 0.25 Å from its start, so the values are for another structure than HSE06's.", "A level that involves a strongly relaxed state can depend on the cell. "]}, "run_times": ["HSE06 relaxation and search for lower electronic states in our DFT code, 4 runs (144 atoms): 19 to 43 s each on one H100.", "HSE06 in our DFT code: both charges' relaxations, the points of both curves, and the searches for lower electronic states (144 atoms): 199 s on one H100.", "HSE06 relaxation of the perfect supercell, and band edges in the primitive cell, in our DFT code (144 atoms): 15 s on one H200.", "HSE06 electron–phonon couplings with the band edges in our DFT code (144 atoms): 105 s on one H100.", "DD-r²SCAN in our DFT code: both charges' relaxations, the points of both curves, and the searches for lower electronic states (144 atoms): 295 s on one H100.", "DD-r²SCAN relaxation of the perfect supercell, and band edges in the primitive cell, in our DFT code (144 atoms): 14 s on one H200.", "HISS in our DFT code: both charges' relaxations, the points of both curves, and the searches for lower electronic states (144 atoms): 249 s on one H100.", "HISS relaxation of the perfect supercell, and band edges in the primitive cell, in our DFT code (144 atoms): 24 s on one H200.", "r²SCAN in our DFT code: both charges' relaxations, the points of both curves, and the searches for lower electronic states (144 atoms): 735 s on 32 vCPUs (AMD EPYC 9755).", "r²SCAN relaxation of the perfect supercell, and band edges in the primitive cell, in our DFT code (144 atoms): 10 s on 32 vCPUs (AMD EPYC)."]}